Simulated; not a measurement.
{"formula": "LiSrIBr2", "space_group": "P2_1/m", "property": "relaxed structure and formation energy", "method": {"name": "r²SCAN+rVV10", "program": "dft"}, "notes": ["A learned potential took the relaxation's first steps, and DFT finished it. No distortion of lower symmetry was looked for, except any that an order of spins or orbitals brings, so the crystal may be unstable against one.", "The values with spin–orbit coupling rest on a further run, with no atom moved. All the others leave it out.", "The hull is built from a list of measured and predicted phases of these elements, in the same method. Most of those were relaxed by a learned potential and then loosely by DFT, which in a few left the potential's cell as it was.", "A label such as Br1 counts that element's sites, in the structure's order.", "The formation energy is relative to bcc Li, fcc Sr (ferromagnetic in r²SCAN+rVV10, unlike the real metal; the moments lower that metal by about 8 meV per Sr atom), solid I₂ and solid Br₂.", "Our list of phases has no other structure of this formula, so none was compared.", "The gap of a halide in r²SCAN+rVV10 is typically 25 to 35% too narrow, by our tests.", "With spin–orbit coupling a gap in r²SCAN+rVV10 is usually too narrow, so it needn't be nearer the real one than the gap without."], "structure": {"cell": {"a": 8.001, "b": 4.75, "c": 9.38, "beta": 91.38}, "sites": [["Li", "2e", 0.0802, 0.25, 0.0865], ["Sr", "2e", 0.7486, 0.25, 0.6022], ["I", "2e", 0.5146, 0.25, 0.3059], ["Br", "2e", 0.0075, 0.25, 0.3486], ["Br", "2e", 0.8113, 0.25, 0.938]], "relaxed_in": "r²SCAN+rVV10", "before_relaxation": {"source": "a calculated one from the Alexandria database", "space_group": "P2_1/m", "cell": {"a": 8.167, "b": 4.818, "c": 9.873, "beta": 92.62}, "sites": [["Li", "2e", 0.0613, 0.25, 0.1003], ["Sr", "2e", 0.7505, 0.25, 0.6004], ["I", "2e", 0.5083, 0.25, 0.3178], ["Br", "2e", 0.0066, 0.25, 0.3544], ["Br", "2e", 0.8239, 0.25, 0.923]]}}, "values": {"formation_energy_eV_per_atom": -1.95, "energy_above_hull_meV_per_atom": 72, "cohesive_energy_eV_per_atom": 3.55, "band_gap_eV": 4.72, "gap_is_direct": false, "least_direct_gap_eV": 4.74, "density_g_per_cm3": 3.55, "volume_Å3_per_atom": 35.64, "magnetic_order": "none", "formation_energy_with_spin_orbit_eV_per_atom": -1.942, "band_gap_with_spin_orbit_eV": 4.51, "least_direct_gap_with_spin_orbit_eV": 4.51, "dimensions_of_bonding": 3, "is_polar": false, "nearest_neighbours_Å": {"Li–Br": 2.53, "Sr–Br": 3.1, "Sr–I": 3.3}, "neighbours": {"Li": "4 Br (1 at 2.53 and 3 at 2.54 Å) [LiBr₄, with angles of 100, 104, 109 and 138°]", "Sr": "4 Br (2 at 3.10, 1 at 3.18 and 1 at 3.19 Å) and 3 I (2 at 3.30 and 1 at 3.31 Å)", "I": "3 Sr (2 at 3.30 and 1 at 3.31 Å)", "Br1": "1 Li at 2.54 Å and 3 Sr (2 at 3.10 and 1 at 3.19 Å)", "Br2": "3 Li (1 at 2.53 and 2 at 2.54 Å) and 1 Sr at 3.18 Å"}, "shortest_distances_of_other_pairs_Å": {"Li–Li": 3.13, "Li–Sr": 3.98}, "lowest_mixture_of_other_formulas": [{"formula": "SrIBr", "space_group": "Pnma", "share_of_atoms": 0.6, "formation_energy_eV_per_atom": -2.214, "structure_is_from": "our own calculations"}, {"formula": "LiBr", "space_group": "Fm-3m", "share_of_atoms": 0.4, "formation_energy_eV_per_atom": -1.736, "structure_is_from": "the Materials Project"}], "energy_above_that_mixture_meV_per_atom": 72}, "notes_on_the_results": {"notes": ["Through its 4 Br, Li shares edges with 2 Li and 2 Sr, and corners with 2 Li (Li–Br–Li 138°) and 2 Sr. Through its 3 I and 4 Br, Sr shares edges with 2 Li and 6 Sr, and corners with 2 Li.", "No moments survive from a start with parallel spins.", "The band gap is indirect, from a point near k = (0.5, 0.17, 0) to Γ. The least direct gap lies at Γ. Here k is in the reciprocal axes of the conventional cell."], "on_the_method": {"known_error": "On compounds with a large volume per atom in our tests, it missed measured formation enthalpies by 0.06 eV per atom and volumes by 1.7% on average. Its competing phases and elements may have used any of our builds. Put on one zero, their energies agreed within 0.13 meV per atom in nine of ten, but about one magnetic run in fifty ended in another state."}}, "run_times": {"relaxation_and_ground_state": ["The learned potential PET-MAD, first guess at the structure, which DFT may not use (10 atoms): 9 s on 4 vCPUs (AMD EPYC).", "r²SCAN+rVV10 single point, 2 runs (10 atoms): 9 s (24 k-points) and 10 s (32 k-points, spin-polarised) on 4 vCPUs (Intel Xeon).", "r²SCAN+rVV10 relaxation, 2 runs (10 atoms): 9 s (108 k-points, 2 steps) and 10 s (32 k-points, 7 steps) on 16 vCPUs (Intel Xeon).", "r²SCAN+rVV10 single point with band energies (10 atoms, 32 k-points, bands at 69 k-points): 11 s on 16 vCPUs (Intel Xeon).", "r²SCAN+rVV10 single point with band energies (10 atoms, 32 k-points, bands at 23 k-points): 14 s on 4 vCPUs (Intel Xeon).", "r²SCAN+rVV10+SOC single point with band energies, 2 runs (10 atoms, 24 k-points): 16 s (bands at 15 k-points) and 21 s (with a search for the band edges over many further k-points) on 16 vCPUs (Intel Xeon).", "Together these used 21 vCPU-minutes."]}}